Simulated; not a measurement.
{"formula": "CsCdInTe3", "space_group": "C2/c", "property": "relaxed structure and ground state", "method": {"name": "r²SCAN+D3", "program": "dft", "in_general": "The crystal is relaxed with density functional theory in a plane-wave PAW code, using r²SCAN+D3, with spin. That is r²SCAN, a meta-GGA functional, with the D3(BJ) correction for dispersion forces. DFT starts from a learned potential's guess (PET-MAD or PET-OMat) where that lies near the starting structure, and from the starting structure too where the guess goes far. A few collinear magnetic orders are tried wherever a moment survives, and the relaxation keeps the starting symmetry unless such an order lowers it. All this is at 0 K, for perfectly ordered crystals, without zero-point energy, spin–orbit coupling or a Hubbard U. D3 adds an attraction between pairs of atoms, whose strength goes by their elements and their numbers of neighbours. It is used with Becke–Johnson damping and without its three-body term. D4 has one, but its pair terms differ too, since they depend on charges and have other fitted numbers. In the binding between layers, chains or molecules, that difference outweighed the triples in about half of 38 crystals that we compared. For some elements the pairs' strength can change abruptly with the number of neighbours, which put steps of up to 75 meV per atom in the energies of their measured crystals as we scaled the cells. Such steps turned up with Cr, Mn, Fe, Co, Ni, Ge, Mo, Tc, Ru, Pd, In, Sn, W, Re, Tl and Pb, though seldom with some of them.", "caveats": ["Spin–orbit coupling, which is left out, may narrow this gap. In our tests on 257 tellurides, pooled over methods from PBE and r²SCAN to hybrids and G₀W₀, it took 0.2 eV off the gap in the median, and up to 0.6."]}, "notes": ["The dispersion term of r²SCAN+D3 can change abruptly with an atom's number of neighbours. As we scaled measured crystals' cells, this put steps of up to 5 meV per atom in the energies of some with In. We didn't check this crystal or its elements' references for such a step. One could make its cell and energy wrong."], "values": {"volume_Å3_per_atom": 40.34, "density_g_per_cm3": 5.1, "formation_energy_eV_per_atom": -0.795, "band_gap_eV": 1.75, "least_direct_gap_eV": 1.75, "magnetic_order": "none"}, "structure": {"cell": {"a": 12.614, "b": 12.614, "c": 24.545, "beta": 97.38}, "sites": [["Cs", "8f", 0.0814, 0.312, 0.077], ["Cs", "8f", 0.1677, 0.0628, 0.423], ["Cd", "4e", 0, 0.4398, 0.25], ["Cd", "4e", 0, 0.9352, 0.25], ["Cd", "8f", 0.2477, 0.3125, 0.7499], ["In", "8f", 0.0323, 0.3125, 0.8786], ["In", "8f", 0.2179, 0.0624, 0.6218], ["Te", "8f", 0.0752, 0.1874, 0.5511], ["Te", "8f", 0.0975, 0.0724, 0.1795], ["Te", "8f", 0.1173, 0.4476, 0.6791], ["Te", "8f", 0.1328, 0.3027, 0.3206], ["Te", "8f", 0.1529, 0.1774, 0.8208], ["Te", "8f", 0.1748, 0.4374, 0.949]], "relaxed_in": "r²SCAN+D3", "starting_structure": "a measured one from the Crystallography Open Database", "before_relaxation": {"space_group": "C2/c", "cell": {"a": 12.523, "b": 12.517, "c": 24.441, "beta": 97.38}, "sites": [["Cs", "8f", 0.0813, 0.3122, 0.0762], ["Cs", "8f", 0.1681, 0.0627, 0.4238], ["Cd", "4e", 0, 0.4395, 0.25], ["Cd", "4e", 0, 0.9357, 0.25], ["Cd", "8f", 0.2478, 0.3127, 0.75], ["In", "8f", 0.0321, 0.3124, 0.8782], ["In", "8f", 0.218, 0.0625, 0.6221], ["Te", "8f", 0.0756, 0.1875, 0.552], ["Te", "8f", 0.0979, 0.0718, 0.1795], ["Te", "8f", 0.1172, 0.4477, 0.6793], ["Te", "8f", 0.1331, 0.3033, 0.3205], ["Te", "8f", 0.1525, 0.1774, 0.8206], ["Te", "8f", 0.1746, 0.4374, 0.9479]]}}, "measured": ["Measured at an unlisted temperature: a = 12.523 Å, b = 12.517 Å, c = 24.441 Å and β = 97.38° (Li et al., Chemistry of Materials, 2013; COD 4001777). The relaxed volume is 1.9% larger. In the measured cell, the relaxed fractional coordinates put every atom within 0.03 Å of its measured place."], "notes_on_the_results": {"notes": ["Relaxed CsCdInTe₃: space group C2/c, 48 atoms in the primitive cell, 40.34 Å³ per atom, 5.10 g/cm³", "Neighbours: Cs1 and Cs2 have 8 Te (6 at 3.83 to 3.92 and 2 at 4.50 to 4.51 Å) and 2 Cs at 4.44 to 4.47 Å. Cd1, Cd2 and Cd3 have 4 Te at 2.81 to 2.84 Å [CdTe₄ tetrahedron, angles 104 to 119°]. In1 and In2 have 4 Te at 2.78 to 2.82 Å [InTe₄ tetrahedron, angles 105 to 120°]. Te1 and Te6 have 2 In at 2.81 to 2.82 Å (105° apart) and 4 Cs (2 at 3.83 to 3.84 and 2 at 4.50 to 4.51 Å). Te2, Te3, Te4 and Te5 have 1 In at 2.78 to 2.79 Å, 2 Cd at 2.81 to 2.84 Å and 2 Cs at 3.92 Å.", "Formation energy: −0.795 eV per atom, from bcc Cs (space group Im-3m), hcp Cd (space group P6_3/mmc), fcc In (space group Fm-3m, not its usual form) and trigonal Te (space group P3_121).", "Magnetism: no moments survive from a start with parallel spins.", "Band gap (r²SCAN+D3): 1.75 eV, direct, at Γ. Spin–orbit coupling, which is left out, may narrow this gap. In our tests on 257 tellurides, pooled over methods from PBE and r²SCAN to hybrids and G₀W₀, it took 0.2 eV off the gap in the median, and up to 0.6."]}, "run_times": {"this_calculation": ["The learned potential PET-MAD, first guess at the structure, which DFT may not use (48 atoms): 14 s on 4 vCPUs (AMD EPYC).", "r²SCAN+D3 single point (48 atoms, 9 k-points, spin-polarised): 60 s on 16 vCPUs (Intel Xeon).", "r²SCAN+D3 relaxation, 2 runs (48 atoms): 51 s (9 k-points, 7 steps) and 89 s (24 k-points, 2 steps) on 16 vCPUs.", "r²SCAN+D3 single point with band energies, 2 runs (48 atoms, 9 k-points): 45 s (bands at 26 k-points) and 67 s (bands at 12 k-points) on 16 vCPUs.", "s-dftd3, D3 dispersion energies at several volumes (48 atoms): 1 s on 4 vCPUs (AMD EPYC).", "Together these used 84 vCPU-minutes."]}}